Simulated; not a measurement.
{"formula": "FeCo", "space_group": "Fd-3m", "property": "lattice thermal conductivity", "of": {"temperature_K": 600}, "method": {"name": "the phonons' Boltzmann equation with three-phonon, four-phonon and isotope scattering but none by electrons or spins, and wave-like tunnelling between branches, on forces from r²SCAN", "program": "The DFT code, phono3py 4.13 and FourPhonon 1.3, with our own scripts for the force constants", "known_error": "In our test on six metals, against the lattice's part in published calculations that have the electrons' scattering, three came within 15% and three were about 2 to 4 times too high, and four carbides and nitrides that we checked for their high values were 4 to 9 times too high."}, "notes": ["The conductivity is the ordered model's. Scattering by disorder is left out, so the disordered alloy's may be several times lower, above all where it mixes unlike masses.", "The conductivity is a mean over directions, for the perfect lattice as it is at 0 K, whether or not that survives to this temperature.", "The force constants were fitted to the forces in 72 randomly displaced supercells, without the long-range forces of Born charges, which need a gap.", "The forces are those of the ferromagnetic state that was calculated, at 0 K. Heat that the spins carry is left out, and so is their scattering of phonons. That scattering would lower the lattice's part, above all where the spins are disordered.", "In r²SCAN the crystal has no gap, or one of under 0.1 eV. Heat that electrons carry, which is most of a good metal's, is left out, and so is their scattering of phonons. In our test, InAs, InSb and black phosphorus, whose calculated gaps are under 0.1 eV, came within 13% of their measured conductivities. Cu, TiC and θ-TaN came within 15% of the lattice's part in published calculations that have that scattering, but W was 4 times as high. Al was about 2 to 3.5 times as high as published even without it. TiN, HfN, TaC and NbC, which were checked for their high values, were 4 to 9 times as high as published lattice parts.", "The strongest bonds set the cubic forces' share, which says little of a loosely held atom.", "The carriers' medians are weighted by the heat that each mode carries, and that of the free path needn't be the product of the other two. These medians follow whichever modes still carry the heat, so more scattering can raise them.", "Branches are counted from the lowest at each wavevector.", "The phonons' mesh has 3,375 wavevectors, and a listed mode's share of the heat is that of all its equivalent wavevectors together. The modes nearest Γ also stand for the longer waves that the mesh misses, so their shares, and those of the lowest frequencies, depend on the mesh. The four-phonon rates are sampled at random, so the lifetime and share of a mode that is scattered mostly that way can be far off.", "Tunnelling between branches is in the conductivity, and is left out of the shares of the heat and of the medians. Tunnelling isn't calculated again for any figure in grains, with one isotope or without four-phonon scattering.", "The grains' walls are taken to scatter every phonon.", "The heat capacity and the diffusivity too are the vibrations' alone.", "The supercells' electrons are smeared by 0.2 eV, which weakens any anomaly that comes from the Fermi surface.", "Wavevectors q are in the reciprocal axes of the conventional cell.", "The remaining notes are on the crystal's structure and ground state.", "r²SCAN puts the magnetic metals Cr, Fe and Co too low in energy beside many of their compounds, so one that has been made can seem unstable, most of all where that element is among its competing phases.", "r²SCAN can give a metal moments that are too large, or that the real one lacks, and can choose the wrong order."], "caution": "Some of these results are doubtful; see the notes after them.", "values": {"conductivity_W_per_m_K": 29, "isotopically_pure_conductivity_W_per_m_K": 29, "conductivity_in_100_nm_grains_W_per_m_K": 23, "lattice_thermal_diffusivity_mm2_per_s": 8.1, "isochoric_heat_capacity_MJ_per_m3_K": 3.56, "heat_carriers": {"median_free_path_nm": 18, "median_speed_km_per_s": 3.0, "median_lifetime_ps": 6.0, "percent_of_heat_capacity_that_carries_half_the_heat": 9.8}, "frequency_below_which_heat_is_carried_cm-1": {"50%": 179, "90%": 240}, "percent_of_heat_by_frequency_cm-1": {"0 to 50": 7, "50 to 100": 8, "100 to 150": 18, "150 to 200": 30, "200 to 250": 31, "250 to 300": 5}, "percent_of_heat_by_branch": {"1": 18, "2": 17, "3": 24, "4": 6, "5": 10, "6": 7, "7 to 12": 18}, "modes_that_carry_the_most_heat": [{"branch": 3, "at": "q = (1/15, 1/15, 1/15)", "equivalent_wavevectors": 8, "frequency_cm-1": 45, "speed_km_per_s": 6.6, "lifetime_ps": 26, "percent_of_heat": 1.5}, {"branch": 3, "at": "q = (2/15, 0, 0)", "equivalent_wavevectors": 6, "frequency_cm-1": 46, "speed_km_per_s": 5.8, "lifetime_ps": 42, "percent_of_heat": 1.4}, {"branch": 3, "at": "q = (1/3, 1/5, 1/15)", "equivalent_wavevectors": 48, "frequency_cm-1": 144, "speed_km_per_s": 5.8, "lifetime_ps": 6.5, "percent_of_heat": 1.4}, {"branch": 3, "at": "q = (2/5, 4/15, 2/15)", "equivalent_wavevectors": 48, "frequency_cm-1": 179, "speed_km_per_s": 5.1, "lifetime_ps": 7.9, "percent_of_heat": 1.2}, {"branch": 3, "at": "q = (7/15, 1/5, 1/15)", "equivalent_wavevectors": 48, "frequency_cm-1": 179, "speed_km_per_s": 5.2, "lifetime_ps": 7.5, "percent_of_heat": 1.2}, {"branch": 1, "at": "q = (1/15, 1/15, 1/15)", "equivalent_wavevectors": 8, "frequency_cm-1": 24, "speed_km_per_s": 3.5, "lifetime_ps": 62, "percent_of_heat": 1.0}, {"branch": 2, "at": "q = (1/15, 1/15, 1/15)", "equivalent_wavevectors": 8, "frequency_cm-1": 24, "speed_km_per_s": 3.5, "lifetime_ps": 62, "percent_of_heat": 1.0}, {"branch": 3, "at": "q = (1/5, 1/15, 1/15)", "equivalent_wavevectors": 24, "frequency_cm-1": 81, "speed_km_per_s": 6.3, "lifetime_ps": 7.8, "percent_of_heat": 1.0}], "heat_capacity_weighted_anharmonic_linewidth_percent_of_frequency": 0.63, "cubic_forces_at_classical_thermal_displacements_percent_of_harmonic": 17, "four_phonon_percent_of_heat_carrying_phonons_scattering": 30, "tunnelling_percent_of_conductivity": 2}, "structure": {"origin_choice": 2, "cell": {"a": 5.663}, "sites": [["Fe", "8a", 0.125, 0.125, 0.125], ["Co", "8b", 0.375, 0.375, 0.375]], "relaxed_in": "r²SCAN", "starting_structure": "an ordered model of a disordered alloy, made by putting other elements into a structure from the Materials Project or the Crystallography Open Database and relaxing it with the learned potential PET-OMat"}, "ground_state": {"method": "r²SCAN", "program": "dft", "energy_above_hull_meV_per_atom": 120, "magnetic_order": "ferromagnetic"}, "notes_on_the_results": {"notes": ["Its phonons live so long that scattering by electrons, which is left out, may well dominate. So the conductivity may be several times too high, and fall too fast with temperature.", "The conductivity would be 92% higher without four-phonon scattering, and 14% lower in the relaxation-time approximation. The rise without four-phonon scattering is more than those collisions' share suggests, partly since it rests on modes with little other scattering, which are sampled coarsely.", "Our own correction for the longest sound waves, which phono3py's mesh samples poorly, gives 3% of the conductivity.", "A separate calculation of its harmonic spectrum, by frozen waves, found no imaginary mode at its own wavevectors.", "The remaining notes are on the crystal's structure and ground state.", "The crystal lies 120 meV per atom above another structure of this formula, a measured one (COD 9004229) in space group Pm-3m."]}, "run_times": {"this_property": ["Drawing of randomly displaced supercells: 1 s on 4 vCPUs (AMD EPYC).", "r²SCAN single point, 76 runs (spin-polarised): from 18 s (16 atoms, 100 k-points) to 2.2 min (24 atoms, 72 k-points) on 16 vCPUs, summing to 60 min.", "phono3py and FourPhonon, phonon Boltzmann transport with three-phonon scattering and randomly sampled four-phonon processes, after a fit of force constants to given forces (4 atoms, 3,375 three-phonon q-points): 1.7 min on 16 vCPUs (AMD EPYC).", "Together these used 16 vCPU-hours."]}}